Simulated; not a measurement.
{"property": "hyperfine couplings of a paramagnetic defect, as ESR and ENDOR would see them", "host": "α-Al₂O₃", "formula": "Al2O3", "defect": "a vacancy of Al next to an interstitial H", "symbol": "v_Al–H_i", "charge": 0, "spin_S": "1", "method": "Every coupling is calculated by DFT, and not measured, in the plane-wave PAW program VASP 6.6.1 (a patched build), with the tensors as in Szász, Hornos, Marsman and Gali (Phys. Rev. B 88, 075202). Each is under its method's name: the screened hybrid HSE06; DD-PBE0, an unscreened hybrid with a share of 1/ε∞ = 0.322 of exact exchange (with ε∞ from r²SCAN in our DFT code); the meta-GGA r²SCAN; or the GGA PBEsol. With less exact exchange a trapped carrier tends to spread further. The cell has 190 sites, on r²SCAN's lattice from our DFT code, with the Γ point alone, a cutoff of 400 eV and the PAW files Al_GW, H and O. The starting structure and the spin came from an earlier search over sites, shapes and spins, in r²SCAN and HSE06 in our DFT code. HSE06 relaxed it at that spin, aiming at forces under 0.05 eV/Å. Each method was then made self-consistent at that one structure and spin, from HSE06's orbitals. The contact term includes VASP's perturbative term for the core's polarisation at O, which VASP finds with a GGA's potential in every method. It leaves out the frozen core's polarisation at Al. No zero-field splitting is given, since this method can't give one for spins on heavier atoms or on separate anions. The calculation is scalar-relativistic, with no spin–orbit coupling, and so has no g shift and no orbital term. It has no vibrations either. Nuclear spins, moments and abundances are from EasySpin's table, after Stone (IAEA INDC(NDS)-0658 and 0650).", "lab_check": "For nuclei other than transition-metal guests' own, the method passed its check against 73 measured couplings of 45 centres: HSE06's median error in a coupling's size was 7%, with 65 within 30%. DD-PBE0's was 7%, r²SCAN's 10% and PBEsol's 19%. HSE06's median error in 16 measured quadrupole couplings' sizes was 8%, and 58 of 71 centres had the point group of their source's model. Signs weren't checked, and many of the measured values were read from abstracts or from others' tables. Another 8 measured centres have no finished calculation.", "known_error": "In tests in HSE06 on a few centres, the largest coupling of the atom with the most spin changed by up to 7% in a cell twice as large (5 centres, in SiC, AlN, Si₃N₄ and HfO₂), by up to 3% with a higher cutoff and finer grids (9 centres), and by under 1% when relaxed further (10). In the first two of those tests, weaker couplings changed by up to 11% and 6%. All of those were at the Γ point. For five more centres in smaller cells of InGaZnO₄, In₂O₃ and ZnO, three of them at a mean-value point, the higher cutoff and finer grids changed none by over 4%. In narrower gaps the spin reaches further, and the errors are larger: for Se⁺ in Si, in PBEsol, 512 sites on a mesh changed the nearest Si's coupling by about 20%, and a weaker one by over a factor of two. Each PAW file was tested on a few small radicals or free ions, against all-electron X2C in PySCF in the same functional, with the coupling's operator by our own code. Each isotope below has VASP's error in a for the worst test with s-like spin, and for the worst with pure p or d spin, whose a comes from polarisation alone, where there was such a test. Those errors are percentages of the all-electron HSE06 value, and a positive one lies on the side away from zero. With p or d spin, much of r²SCAN's and PBEsol's difference from HSE06 in a is this error in the core's treatment, so b and the atoms' spins compare the functionals more fairly. The field gradients weren't tested in that way. Quadrupole couplings of B, Zn, Ga, Ge and In may be somewhat off. Searching 61 defects again, with three times the random moves, found a lower state at 7 of their 183 stable charges (4%).", "definitions": "Couplings are for H = S·A·I, with the state's whole spin S, and include the sign of the isotope's magnetic moment. The isotropic part a is the contact term. The axial part b is half of the dipolar principal value of largest size, so an axial tensor has a + 2b along its axis and a − b across it. At g = 2, 28.0 MHz splits a line by 1 mT. Vzz is the electric field gradient's principal value of largest size, and η is |Vxx − Vyy|/|Vzz|. In the methods other than HSE06, b and Vzz are from the principal values whose axes lie nearest to HSE06's. An atom's spin is the net spin, in electrons, of all the space that is nearer to it than to any other atom, so a vacancy's is shared among its neighbours. The parts by angular momentum are those within its PAW sphere, which misses much of a diffuse orbital and can take in some of a neighbour's. Places are in Å from the defect's middle. They and the axes are in the Cartesian frame of the primitive cell below. A small v is a vacancy.", "notes": ["Another state, with S = 0, was relaxed too, and in HSE06 lies 0.06 eV above this one, which is too close to tell which is the ground state.", "The quadrupole coupling of Al may be somewhat too small, through its PAW file."], "structure_in_HSE06": {"in_words": "One H lies between the sites, with 1 O at 0.98 Å. A 6-fold site of Al is empty, 1.06 Å from the H.", "atoms_as_element_x_y_z_spin": ["H -0.24 -0.26 0.39 0.00", "O -0.69 -1.13 0.47 0.00", "O -0.48 1.83 0.50 0.05", "O 2.11 0.16 0.47 0.77", "O 1.01 -1.03 -1.83 0.04", "O -1.28 0.26 -1.84 0.00", "O 1.01 1.66 -1.87 0.80", "Al -2.09 -1.04 -0.93 0.00", "Al 0.27 -2.51 1.32 0.00", "Al -2.17 -1.11 1.79 0.00", "Al 0.20 0.20 -2.95 -0.01", "O -1.40 0.37 2.61 0.00"]}, "spin_on_all_atoms_by_element": {"HSE06": {"Al": -0.03, "H": 0.0, "O": 2.03}, "DD-PBE0": {"Al": -0.03, "H": 0.0, "O": 2.03}, "r²SCAN": {"Al": -0.03, "H": 0.0, "O": 2.03}, "PBEsol": {"Al": -0.01, "H": 0.0, "O": 2.01}}, "isotopes": {"¹H": {"I": "1/2", "γ/2π_MHz/T": 42.577, "natural_abundance_percent": 99.9885, "tests_on_radicals": {"with s-like spin": {"all_electron_a_in_HSE06_MHz": 1440, "VASP's_error_percent": {"HSE06": 0, "r²SCAN": 1, "PBEsol": 0}}}}, "¹⁷O": {"I": "5/2", "γ/2π_MHz/T": -5.774, "Q_barn": -0.0256, "natural_abundance_percent": 0.038, "tests_on_radicals": {"with s-like spin": {"all_electron_a_in_HSE06_MHz": -275, "VASP's_error_percent": {"HSE06": 3, "r²SCAN": 15, "PBEsol": 6}}, "with pure p spin": {"all_electron_a_in_HSE06_MHz": -58.8, "VASP's_error_percent": {"HSE06": 5, "r²SCAN": 69, "PBEsol": 19}}, "VASP's_error_in_b_in_HSE06_percent": 2}}, "²⁷Al": {"I": "5/2", "γ/2π_MHz/T": 11.103, "Q_barn": 0.1466, "natural_abundance_percent": 100.0, "tests_on_radicals": {"with s-like spin": {"all_electron_a_in_HSE06_MHz": 640, "VASP's_error_percent": {"HSE06": -1, "r²SCAN": -5, "PBEsol": 0}}, "with pure p spin": {"all_electron_a_in_HSE06_MHz": -118, "VASP's_error_percent": {"HSE06": 4, "r²SCAN": 11, "PBEsol": -4}}, "VASP's_error_in_b_in_HSE06_percent": 0}}}, "about_the_shells": "No symmetry was imposed on the runs. The approximate point group has those of the crystal's operations that keep the nearby atoms within 0.07 Å (0.2 Å in a flexible network, if its bonds match), and the main spins and their couplings within 15%, in HSE06 or on a mesh if one was run. Spins and tensors are averaged over it, since the supercell and its k-point often have less symmetry than the defect. Where they split like nuclei by more than that, the group found is too low. A shell is the nuclei of one element that lie about as far from the defect's middle and whose principal values match within about 5% of the largest, by symmetry or by chance. Its values are their mean, and its place, neighbours and axis are those of one of them. Only the defect's own atoms, those with the most spin and the most strongly coupled are given, and none that lies nearly as close to the defect's image in the next cell. The values are for one frozen structure, whose spin can be gathered on fewer atoms than ESR finds. A real centre that hops or tunnels between like distortions shows their average, and one on another of the host's sites may differ.", "approximate_point_group": "C1", "shells": [{"nucleus": "¹H", "count": 1, "role": "the defect's own", "place_Å": "-0.24 -0.26 0.39", "from_the_nearest_atom_with_the_most_spin_Å": 3.22, "neighbours": "1 O at 0.98 Å", "spin_on_each_atom": {"HSE06": 0.004, "DD-PBE0": 0.004, "r²SCAN": 0.002, "PBEsol": 0.003}, "isotropic_a_MHz": {"HSE06": -0.24, "DD-PBE0": -0.28, "r²SCAN": -0.13, "PBEsol": -0.13}, "axial_b_MHz": {"HSE06": 2.7, "DD-PBE0": 2.89, "r²SCAN": 2.19, "PBEsol": 1.64}, "principal_values_in_HSE06_MHz": [5.17, -3.83, -2.06], "axis_of_b_in_HSE06": "0.94 0.33 -0.11"}, {"nucleus": "¹⁷O", "count": 1, "role": "the one with the most spin in HSE06", "place_Å": "1.01 1.66 -1.87", "neighbours": "3 Al at 1.87 to 1.99 Å", "spin_on_each_atom": {"HSE06": 0.802, "DD-PBE0": 0.842, "r²SCAN": 0.715, "PBEsol": 0.591}, "spin_in_its_sphere_in_HSE06": {"s": 0.012, "p": 0.654}, "isotropic_a_MHz": {"HSE06": -26.4, "DD-PBE0": -29.7, "r²SCAN": -46.7, "PBEsol": -13.3}, "core's_part_of_a_in_HSE06_MHz": 52.0, "axial_b_MHz": {"HSE06": -62.1, "DD-PBE0": -64.8, "r²SCAN": -56.1, "PBEsol": -45.4}, "principal_values_in_HSE06_MHz": [-151, 35.7, 35.6], "axis_of_b_in_HSE06": "0.08 -0.62 0.78", "quadrupole_coupling_eQVzz/h_MHz": {"HSE06": -13.1, "DD-PBE0": -13.9, "r²SCAN": -11.3, "PBEsol": -8.4}, "η_in_HSE06": 0.19}, {"nucleus": "¹⁷O", "count": 1, "place_Å": "2.11 0.16 0.47", "from_the_nearest_atom_with_the_most_spin_Å": 2.98, "neighbours": "3 Al at 1.87 to 1.96 Å", "spin_on_each_atom": {"HSE06": 0.77, "DD-PBE0": 0.809, "r²SCAN": 0.678, "PBEsol": 0.554}, "spin_in_its_sphere_in_HSE06": {"s": 0.012, "p": 0.636}, "isotropic_a_MHz": {"HSE06": -23.8, "DD-PBE0": -26.9, "r²SCAN": -43.1, "PBEsol": -11.7}, "core's_part_of_a_in_HSE06_MHz": 50.6, "axial_b_MHz": {"HSE06": -59.8, "DD-PBE0": -62.5, "r²SCAN": -53.0, "PBEsol": -41.7}, "principal_values_in_HSE06_MHz": [-143, 36.7, 35.1], "axis_of_b_in_HSE06": "0.99 -0.15 -0.04", "quadrupole_coupling_eQVzz/h_MHz": {"HSE06": -13.1, "DD-PBE0": -13.8, "r²SCAN": -11.1, "PBEsol": -8.09}, "η_in_HSE06": 0.2}, {"nucleus": "¹⁷O", "count": 1, "place_Å": "4.05 -1.08 0.45", "from_the_nearest_atom_with_the_most_spin_Å": 4.7, "neighbours": "4 Al at 1.86 to 2.05 Å", "spin_on_each_atom": {"HSE06": 0.14, "DD-PBE0": 0.127, "r²SCAN": 0.144, "PBEsol": 0.144}, "spin_in_its_sphere_in_HSE06": {"s": 0.005, "p": 0.123}, "isotropic_a_MHz": {"HSE06": -15.6, "DD-PBE0": -16.8, "r²SCAN": -17.4, "PBEsol": -10.3}, "core's_part_of_a_in_HSE06_MHz": 9.99, "axial_b_MHz": {"HSE06": -12.2, "DD-PBE0": -11.2, "r²SCAN": -12.4, "PBEsol": -11.7}, "principal_values_in_HSE06_MHz": [-40.0, -3.46, -3.36], "axis_of_b_in_HSE06": "0.83 -0.55 -0.10", "quadrupole_coupling_eQVzz/h_MHz": {"HSE06": 3.4, "DD-PBE0": 3.29, "r²SCAN": 3.27, "PBEsol": 3.13}, "η_in_HSE06": 0.75}, {"nucleus": "¹⁷O", "count": 1, "place_Å": "1.89 2.89 -3.86", "from_the_nearest_atom_with_the_most_spin_Å": 2.5, "neighbours": "4 Al at 1.87 to 2.01 Å", "spin_on_each_atom": {"HSE06": 0.102, "DD-PBE0": 0.087, "r²SCAN": 0.121, "PBEsol": 0.134}, "spin_in_its_sphere_in_HSE06": {"s": 0.003, "p": 0.091}, "isotropic_a_MHz": {"HSE06": -8.25, "DD-PBE0": -8.72, "r²SCAN": -10.5, "PBEsol": -5.19}, "core's_part_of_a_in_HSE06_MHz": 7.51, "axial_b_MHz": {"HSE06": -9.14, "DD-PBE0": -7.96, "r²SCAN": -10.5, "PBEsol": -10.9}, "principal_values_in_HSE06_MHz": [-26.5, 0.92, 0.86], "axis_of_b_in_HSE06": "-0.42 -0.46 0.78", "quadrupole_coupling_eQVzz/h_MHz": {"HSE06": -1.04, "DD-PBE0": -1.13, "r²SCAN": -0.92, "PBEsol": -0.93}, "η_in_HSE06": 0.9}, {"nucleus": "¹⁷O", "count": 1, "place_Å": "-0.48 1.83 0.50", "from_the_nearest_atom_with_the_most_spin_Å": 2.8, "neighbours": "3 Al at 1.80 to 1.88 Å", "spin_on_each_atom": {"HSE06": 0.051, "DD-PBE0": 0.037, "r²SCAN": 0.094, "PBEsol": 0.125}, "spin_in_its_sphere_in_HSE06": {"s": 0.002, "p": 0.045}, "isotropic_a_MHz": {"HSE06": -6.1, "DD-PBE0": -5.58, "r²SCAN": -9.96, "PBEsol": -7.47}, "core's_part_of_a_in_HSE06_MHz": 3.58, "axial_b_MHz": {"HSE06": -3.73, "DD-PBE0": -2.81, "r²SCAN": -6.74, "PBEsol": -8.58}, "principal_values_in_HSE06_MHz": [-13.5, -3.22, -1.52], "axis_of_b_in_HSE06": "-0.64 0.71 0.30", "quadrupole_coupling_eQVzz/h_MHz": {"HSE06": -1.79, "DD-PBE0": -1.9, "r²SCAN": -1.39, "PBEsol": -1.17}, "η_in_HSE06": 0.88}, {"nucleus": "²⁷Al", "count": 1, "place_Å": "2.72 1.63 -2.62", "from_the_nearest_atom_with_the_most_spin_Å": 1.87, "neighbours": "6 O at 1.83 to 1.96 Å", "spin_on_each_atom": {"HSE06": -0.007, "DD-PBE0": -0.007, "r²SCAN": -0.007, "PBEsol": -0.004}, "spin_in_its_sphere_in_HSE06": {"s": -0.003, "p": -0.005, "d": -0.001}, "isotropic_a_MHz": {"HSE06": -12.6, "DD-PBE0": -12.7, "r²SCAN": -11.7, "PBEsol": -9.96}, "axial_b_MHz": {"HSE06": 0.66, "DD-PBE0": 0.68, "r²SCAN": 0.54, "PBEsol": 0.45}, "principal_values_in_HSE06_MHz": [-13.3, -13.2, -11.3], "axis_of_b_in_HSE06": "0.83 0.12 -0.55", "quadrupole_coupling_eQVzz/h_MHz": {"HSE06": -2.04, "DD-PBE0": -2.13, "r²SCAN": -1.91, "PBEsol": -2.08}, "η_in_HSE06": 0.28}, {"nucleus": "²⁷Al", "count": 1, "place_Å": "2.65 -1.13 1.82", "from_the_nearest_atom_with_the_most_spin_Å": 4.91, "neighbours": "6 O at 1.82 to 1.99 Å", "spin_on_each_atom": {"HSE06": -0.006, "DD-PBE0": -0.007, "r²SCAN": -0.005, "PBEsol": -0.003}, "spin_in_its_sphere_in_HSE06": {"s": -0.003, "p": -0.004, "d": -0.001}, "isotropic_a_MHz": {"HSE06": -11.2, "DD-PBE0": -11.4, "r²SCAN": -9.71, "PBEsol": -8.38}, "axial_b_MHz": {"HSE06": 0.61, "DD-PBE0": 0.66, "r²SCAN": 0.5, "PBEsol": 0.44}, "principal_values_in_HSE06_MHz": [-11.8, -11.8, -9.98], "axis_of_b_in_HSE06": "-0.48 0.66 -0.58", "quadrupole_coupling_eQVzz/h_MHz": {"HSE06": 3.23, "DD-PBE0": 3.28, "r²SCAN": 3.13, "PBEsol": 3.27}, "η_in_HSE06": 0.38}], "agreement_between_methods": {"about": "Each is against HSE06. The overlap is 1 − Σ|s − s′|/Σ(|s| + |s′|) over all atoms, and is 1 where their spins are the same. The counts and the mean are over the shells above that have a principal value of 5 MHz or more in HSE06, and the mean is of the changes' sizes, in the principal value whose axis lies nearest to that of HSE06's largest.", "DD-PBE0": {"overlap_of_the_atoms'_spins": 0.96, "shells_with_the_same_sign_of_a": "8 of 8", "same_strongest_shell": true, "mean_change_in_the_largest_principal_value_percent": 6}, "r²SCAN": {"overlap_of_the_atoms'_spins": 0.91, "shells_with_the_same_sign_of_a": "8 of 8", "same_strongest_shell": true, "mean_change_in_the_largest_principal_value_percent": 18}, "PBEsol": {"overlap_of_the_atoms'_spins": 0.79, "shells_with_the_same_sign_of_a": "8 of 8", "same_strongest_shell": true, "mean_change_in_the_largest_principal_value_percent": 31}}, "host_crystal": {"space_group": "R-3c", "primitive_cell_Å": ["-4.7596 0.0000 0.0000", "2.3798 -4.1219 0.0000", "-2.3798 1.3740 4.3321"], "supercell_matrix": [[-2, -3, -1], [0, 2, -1], [3, 0, -1]], "nearest_image_Å": 12.7}, "run_times": ["a rough start in PBEsol or PBEsol+U, an HSE06 relaxation, and the couplings in HSE06 and then in the three other methods, in VASP (190 atoms): 5,124 s on 16 vCPUs (Intel Xeon).", "a rough start in PBEsol or PBEsol+U and an HSE06 relaxation of the other state, in VASP (190 atoms): 4,445 s on 16 vCPUs (AMD EPYC)."]}